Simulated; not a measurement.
{"formula": "LiTlS2", "space_group": "I-42d", "property": "refractive index and optical absorption", "method": {"name": "r²SCAN by independent particles, moved to HSE06's gap, without excitons, local fields, phonons or spin–orbit coupling", "program": "dft", "known_error": "In our tests on 54 crystals with direct gaps over 1.2 eV, it missed the refractive index measured below the gap by 3% on average, while Abbe numbers were about a quarter too high, and absorption near the edge was often only half the measured."}, "notes": ["The onsets share the error of HSE06's gap. In our tests on 150 semiconductors to which it gave 1 to 4 eV, HSE06 missed the measured gap by 0.3 eV on average, and was up to about 1 eV too narrow in ionic ones.", "The remaining notes are on the crystal's structure and ground state.", "The gap in r²SCAN is typically 20 to 30% too narrow, by our tests."], "values": {"refractive_index_at_long_wavelengths": 2.43, "electronic_permittivity": 5.89, "refractive_index_at_589_nm": 2.77, "birefringence_at_long_wavelengths": 0.006, "birefringence_at_589_nm": 0.004, "abbe_number": null, "onset_of_direct_absorption_at_1_per_μm_eV": 2.19, "onset_above_band_gap_eV": 0.02, "onset_of_direct_absorption_at_10_per_μm_eV": 2.79, "direct_absorption_at_589_nm_per_μm": 0, "efficiency_of_an_ideal_solar_cell_0.5_μm_thick_by_direct_absorption_percent": 18.4}, "structure": {"cell": {"a": 5.74, "c": 11.537}, "sites": [["Li", "4a", 0, 0, 0], ["Tl", "4b", 0, 0, 0.5], ["S", "8d", 0.233, 0.25, 0.125]], "relaxed_in": "r²SCAN", "starting_structure": "a calculated one, made by putting other elements into a structure from the Materials Project or the Crystallography Open Database and relaxing it with the learned potential PET-OMat"}, "ground_state": {"method": "r²SCAN", "program": "dft", "energy_above_hull_meV_per_atom": 0, "magnetic_order": "none"}, "notes_on_the_results": {"notes": ["Every transition is moved up by 0.58 eV, which makes the least direct gap 2.17 eV, as in HSE06. That is also its band gap.", "The transition across r²SCAN's least direct gap, at Γ, is allowed: its Kane energy 2|p|²/m is 5.31 eV, as a mean over polarisations (5.5 across c and 5.0 along c). That is summed over the 3 transitions within about 0.03 eV of the lowest.", "The polarisations' onsets lie close together: their spread, from where one reaches 1 per μm to where all do, is 0.02 eV.", "Up to 9 eV, the mean ε₂, smoothed by 0.1 eV, has peaks of 7.2 at 4.0 eV, 6.6 at 7.6 eV and 6.6 at 8.4 eV.", "The mean index rises by 0.2464 from 656 to 486 nm, for an Abbe number of 7.2, which doesn't count, since the crystal absorbs at or near those wavelengths.", "Sunlight (AM1.5G) offers 11.2 mA/cm² above the band gap of 2.17 eV, of which a film 500 nm thick on a mirror, with no reflection at its front, absorbs 10.7. With only the radiative loss of a perfect absorber with that gap, a film's efficiency would be 18.4%."]}, "run_times": {"this_property": ["HSE06 single point (8 atoms, 75 k-points): 7 s on 16 vCPUs (AMD EPYC).", "r²SCAN single point with independent-particle optics (8 atoms, 5×5×5 k-mesh, 64 bands, k·p interpolation between the k-points): 40 s on 4 vCPUs (Intel Xeon).", "r²SCAN single point with independent-particle optics (8 atoms, 5×5×5 k-mesh, 1 k-point for the optics, 15 empty bands): 16 s on 4 vCPUs (Intel Xeon).", "Together these used 5.6 vCPU-minutes."]}}